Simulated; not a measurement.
{"material": "amorphous Ti₁O₁.₄₅N₀.₃₆ on monolayer MoSe₂", "family": "amorphous insulators on monolayer channels", "design": {"channel": "MoSe2", "host": "Ti", "guest": null, "share": 0.3, "nitrogen": 0.2}, "what": "one periodic stack of amorphous Ti₁O₁.₄₅N₀.₃₆ and monolayer MoSe₂, with two interfaces", "formula": "Mo12Ti45H8N18O67Se24", "method": "A stack is periodic, with one perfect trigonal prismatic sheet of 12 formula units between the two faces of a film of the insulator. The film was melted and quenched alone by the learned potential PET-MAD, with every mass set to 25 u, and four hydrogens on each face, which extra anions balance (two H₂O in an oxide). Restraints kept it within 21 Å, the anions apart, and each hydrogen on an anion near its face. That potential, with D3's dispersion, laid the sheet on the film and set the stack's height. Then r²SCAN+rVV10 relaxed its atoms for up to about eight steps at Γ, and r²SCAN at one other k-point lined up the sheet and the film's middle by the potentials at their atoms. The insulator's edges are medians over 6 cells of the glass alone, which PET-MAD quenched and r²SCAN relaxed. They are from PBE0 with 1/ε∞ of exact exchange, in one snapshot of PET-MAD's zero-point and 300 K vibrations. The sheet is cut from the 2H crystal, as r²SCAN+rVV10 relaxes that. Its edges are the free sheet's in HSE06, each moved as spin–orbit coupling moves r²SCAN's. The code is our DFT code, but for the crystal, the spin–orbit shifts and the glass's ε∞, which are VASP's.", "check_against_measurements": {"summary": "This method failed its check, against 20 barriers for holes by photoemission on MoS₂ and WS₂ of one or more layers. A change of insulator was 1.31 eV off (root mean square), where 0.5 was allowed and predicting no change gives 1.28. The values were 1.0 eV off, and the worst, one each of TiO₂ and ZnO, 2.5 eV. Three changes of channel on silica were 0.95 eV off, against 0.57. Six conduction edges by internal photoemission were from 0.4 eV too low to 1.4 eV too high. These figures are from before hydrogen was tethered to the anions in the melt. The channel's gap, which the barrier for electrons subtracts, is unchecked, as are the density, the permittivity and the bonds.", "properties": {}}, "caveats": ["The barriers rest on the dipoles of the film's faces, which the potential and the assumed amount of hydrogen set, and the standard errors leave that out. The potential feels no long-range field, and nothing keeps a film unpolarised. So a stack's barriers are for the film's middle, between faces whose own can differ by 2 eV. An insulator that is grown on a sheet may meet it quite differently, and its screening of the sheet's gap isn't included.", "A stack has a gap if r²SCAN gives it over 0.3 eV at its one k-point. The others are averaged in, and the mean is unsound if they are the majority.", "By our own rule, a cell is partly crystallised if its cations' strongest Bragg peak is over half a perfect crystal's. Glassy ones have 0.15 to 0.4 of it, and some lie between.", "The hybrid's gaps of these glasses can miss those of real films by about 2 eV either way. Silica's is 9.9 eV against a measured 8.9 (Afanas'ev and Stesmans, 2000).", "The quick quench leaves defects in some films, such as molecules of water, or silicon with under four anions."], "this_stack": {"electron_barrier_ev": -0.225, "hole_barrier_ev": 1.863, "r2scan_gap_at_one_k_point_ev": 1.125}, "mean_of_all_stacks": {"electron_barrier_ev": -0.059, "hole_barrier_ev": 1.697, "percent_with_a_gap": 100.0}, "partly_crystallised": false, "strongest_bragg_peak_of_the_cations": 0.143, "closest_pair_across_without_hydrogen": {"atoms": "Se–O", "angstrom": 2.91}, "hydrogens_on_no_anion": 0, "oxygens_with_two_or_more_hydrogens": 1, "quench_ps": 14.7, "structure_from_learned_potential": {"lattice_angstrom": [[11.46, 0.0, 0.0], [-5.73, 9.924, 0.0], [0.0, 0.0, 22.101]], "sites_fractional": [["Mo", 0.1918, 0.6983, 0.0714], ["Se", 0.8571, 0.3641, 0.9974], ["Se", 0.8573, 0.3646, 0.1468], ["Mo", 0.3601, 0.0317, 0.0741], ["Se", 0.0243, 0.6995, 0.9969], ["Se", 0.0254, 0.6999, 0.145], ["Mo", 0.1909, 0.1991, 0.0744], ["Se", 0.8571, 0.8652, 0.9976], ["Se", 0.8568, 0.8648, 0.1471], ["Mo", 0.3568, 0.5309, 0.0728], ["Se", 0.025, 0.197, 0.9979], ["Se", 0.022, 0.1982, 0.1484], ["Mo", 0.5241, 0.8643, 0.0721], ["Se", 0.1909, 0.5303, 0.997], ["Se", 0.1893, 0.5316, 0.1469], ["Mo", 0.5244, 0.3647, 0.0736], ["Se", 0.196, 0.0348, 0.0008], ["Se", 0.1912, 0.0312, 0.1484], ["Mo", 0.6907, 0.6978, 0.0725], ["Se", 0.3574, 0.3643, 0.9988], ["Se", 0.3575, 0.3657, 0.1485], ["Mo", 0.8567, 0.0312, 0.0726], ["Se", 0.5235, 0.6967, 0.9974], ["Se", 0.5238, 0.6977, 0.1466], ["Mo", 0.6908, 0.1974, 0.0724], ["Se", 0.3588, 0.8664, 0.997], ["Se", 0.3572, 0.8625, 0.1475], ["Mo", 0.8577, 0.5312, 0.0722], ["Se", 0.524, 0.1982, 0.9982], ["Se", 0.5262, 0.1987, 0.1483], ["Mo", 0.0245, 0.8665, 0.0723], ["Se", 0.6905, 0.5304, 0.998], ["Se", 0.6926, 0.5321, 0.1477], ["Mo", 0.0237, 0.3641, 0.0723], ["Se", 0.6905, 0.0309, 0.9975], ["Se", 0.6897, 0.0306, 0.1469], ["Ti", 0.8654, 0.0957, 0.5742], ["O", 0.0683, 0.5837, 0.3612], ["O", 0.9533, 0.3484, 0.3161], ["Ti", 0.5519, 0.995, 0.4662], ["O", 0.5715, 0.3456, 0.4018], ["O", 0.6085, 0.9136, 0.4005], ["O", 0.5853, 0.1071, 0.8283], ["O", 0.7212, 0.3337, 0.5516], ["Ti", 0.5789, 0.3193, 0.5906], ["Ti", 0.8968, 0.2943, 0.6703], ["N", 0.7738, 0.9324, 0.6115], ["O", 0.1588, 0.4462, 0.7117], ["Ti", 0.1638, 0.2141, 0.6012], ["Ti", 0.8297, 0.84, 0.6649], ["N", 0.2173, 0.7529, 0.471], ["O", 0.589, 0.5034, 0.8591], ["N", 0.7804, 0.7943, 0.4849], ["Ti", 0.7173, 0.6235, 0.8149], ["Ti", 0.156, 0.4859, 0.3605], ["O", 0.983, 0.5632, 0.5268], ["Ti", 0.9937, 0.9289, 0.5097], ["Ti", 0.3202, 0.6105, 0.4725], ["Ti", 0.7395, 0.6574, 0.4097], ["O", 0.1738, 0.9667, 0.4973], ["O", 0.4565, 0.7919, 0.5038], ["N", 0.5057, 0.3016, 0.5094], ["O", 0.2518, 0.6179, 0.5676], ["O", 0.7002, 0.3474, 0.2978], ["O", 0.7737, 0.0337, 0.2893], ["N", 0.6202, 0.9837, 0.7373], ["O", 0.4099, 0.9958, 0.4097], ["O", 0.3587, 0.4957, 0.7956], ["Ti", 0.4184, 0.5122, 0.329], ["O", 0.1677, 0.1642, 0.6804], ["Ti", 0.0646, 0.4666, 0.5495], ["N", 0.6761, 0.5015, 0.624], ["O", 0.5589, 0.5712, 0.3995], ["N", 0.9792, 0.8424, 0.2813], ["O", 0.8065, 0.5849, 0.3579], ["O", 0.1893, 0.8019, 0.6082], ["N", 0.3999, 0.7749, 0.8033], ["N", 0.3733, 0.2299, 0.7507], ["Ti", 0.2616, 0.5756, 0.7736], ["Ti", 0.8664, 0.4687, 0.3267], ["O", 0.1654, 0.9459, 0.7035], ["N", 0.3229, 0.1778, 0.598], ["O", 0.1818, 0.3798, 0.5814], ["Ti", 0.9197, 0.1769, 0.3266], ["O", 0.5562, 0.7069, 0.2933], ["N", 0.6191, 0.5154, 0.7419], ["Ti", 0.4463, 0.3983, 0.8005], ["Ti", 0.2003, 0.8839, 0.4197], ["O", 0.0354, 0.1044, 0.3196], ["Ti", 0.6228, 0.8908, 0.3193], ["O", 0.3868, 0.5027, 0.4881], ["O", 0.533, 0.191, 0.6513], ["Ti", 0.3276, 0.1175, 0.6836], ["N", 0.8952, 0.9548, 0.7334], ["O", 0.1161, 0.5298, 0.8236], ["Ti", 0.9675, 0.5135, 0.7822], ["O", 0.1107, 0.16, 0.7969], ["O", 0.4233, 0.1489, 0.2975], ["O", 0.5949, 0.662, 0.5737], ["Ti", 0.7508, 0.6621, 0.5443], ["O", 0.791, 0.8333, 0.3675], ["O", 0.2649, 0.2263, 0.4755], ["N", 0.9781, 0.0234, 0.4398], ["O", 0.3065, 0.9909, 0.824], ["O", 0.0941, 0.6571, 0.732], ["O", 0.86, 0.4111, 0.4244], ["O", 0.3818, 0.4568, 0.6526], ["O", 0.0852, 0.2978, 0.3914], ["N", 0.0222, 0.074, 0.5583], ["Ti", 0.7517, 0.1431, 0.8047], ["O", 0.4038, 0.9943, 0.7104], ["O", 0.801, 0.0455, 0.8493], ["O", 0.2254, 0.8542, 0.3363], ["O", 0.8601, 0.796, 0.848], ["O", 0.1768, 0.032, 0.3801], ["N", 0.343, 0.3377, 0.3718], ["O", 0.3372, 0.6079, 0.3891], ["Ti", 0.1767, 0.1914, 0.4011], ["O", 0.8547, 0.5771, 0.7985], ["Ti", 0.034, 0.6116, 0.4487], ["O", 0.5076, 0.8928, 0.6139], ["O", 0.9874, 0.2035, 0.643], ["Ti", 0.0921, 0.7783, 0.678], ["Ti", 0.0221, 0.1416, 0.7289], ["Ti", 0.2556, 0.1249, 0.8174], ["O", 0.0124, 0.7685, 0.4241], ["Ti", 0.8155, 0.9072, 0.8115], ["Ti", 0.4402, 0.3909, 0.447], ["Ti", 0.7687, 0.5243, 0.7015], ["N", 0.1178, 0.4851, 0.4578], ["O", 0.3543, 0.2695, 0.862], ["Ti", 0.5442, 0.7941, 0.739], ["O", 0.0977, 0.9874, 0.8781], ["Ti", 0.3046, 0.8143, 0.5477], ["O", 0.4201, 0.0038, 0.5274], ["Ti", 0.3387, 0.128, 0.5221], ["O", 0.898, 0.7067, 0.6883], ["O", 0.5117, 0.4546, 0.2809], ["N", 0.7099, 0.9977, 0.5111], ["Ti", 0.6793, 0.3423, 0.471], ["O", 0.8413, 0.4075, 0.7177], ["Ti", 0.2617, 0.5173, 0.6447], ["Ti", 0.7899, 0.9425, 0.4394], ["O", 0.8553, 0.3331, 0.8345], ["Ti", 0.3933, 0.986, 0.327], ["Ti", 0.9889, 0.9389, 0.3515], ["Ti", 0.943, 0.3066, 0.4426], ["Ti", 0.4346, 0.9663, 0.7911], ["O", 0.84, 0.1395, 0.401], ["Ti", 0.5615, 0.567, 0.6557], ["O", 0.6457, 0.7613, 0.8022], ["O", 0.9337, 0.2767, 0.5227], ["Ti", 0.5342, 0.3232, 0.3195], ["O", 0.2551, 0.4733, 0.2963], ["O", 0.4951, 0.9216, 0.2916], ["O", 0.748, 0.164, 0.6325], ["O", 0.0039, 0.4478, 0.6266], ["O", 0.7379, 0.5486, 0.48], ["Ti", 0.6144, 0.8439, 0.5645], ["Ti", 0.5677, 0.039, 0.6645], ["O", 0.6479, 0.1711, 0.4548], ["O", 0.9462, 0.5671, 0.2589], ["O", 0.3742, 0.6715, 0.6974], ["O", 0.8986, 0.212, 0.7451], ["N", 0.6495, 0.7393, 0.688], ["O", 0.9052, 0.7904, 0.5813], ["H", 0.9306, 0.7407, 0.2766], ["H", 0.0536, 0.8868, 0.25], ["H", 0.6188, 0.6886, 0.2719], ["H", 0.0391, 0.6321, 0.268], ["H", 0.4236, 0.765, 0.847], ["H", 0.915, 0.3426, 0.8675], ["H", 0.0561, 0.0325, 0.898], ["H", 0.021, 0.8988, 0.866]]}, "structure_after_r2scan": {"lattice_angstrom": [[11.46, 0.0, 0.0], [-5.73, 9.924, 0.0], [0.0, 0.0, 22.101]], "sites_fractional": [["Mo", 0.2201, 0.7791, 0.0703], ["Se", 0.8854, 0.4459, 0.9946], ["Se", 0.8833, 0.4425, 0.1443], ["Mo", 0.3862, 0.1132, 0.0712], ["Se", 0.0521, 0.7784, 0.9961], ["Se", 0.0534, 0.7782, 0.1449], ["Mo", 0.2192, 0.2808, 0.0719], ["Se", 0.8867, 0.947, 0.9958], ["Se", 0.8857, 0.947, 0.1459], ["Mo", 0.3857, 0.6129, 0.0707], ["Se", 0.0535, 0.2796, 0.9954], ["Se", 0.0511, 0.28, 0.1465], ["Mo", 0.5527, 0.9468, 0.0701], ["Se", 0.2197, 0.6127, 0.9949], ["Se", 0.2185, 0.6122, 0.146], ["Mo", 0.552, 0.4464, 0.071], ["Se", 0.2204, 0.1155, 0.9977], ["Se", 0.2195, 0.113, 0.1471], ["Mo", 0.7196, 0.7798, 0.0706], ["Se", 0.3853, 0.4459, 0.9956], ["Se", 0.3862, 0.4476, 0.1465], ["Mo", 0.8857, 0.1136, 0.0705], ["Se", 0.5525, 0.7793, 0.9951], ["Se", 0.553, 0.7808, 0.1454], ["Mo", 0.7176, 0.2783, 0.0694], ["Se", 0.3858, 0.947, 0.9951], ["Se", 0.386, 0.9459, 0.1459], ["Mo", 0.8849, 0.6115, 0.0707], ["Se", 0.5506, 0.2796, 0.995], ["Se", 0.5532, 0.2799, 0.146], ["Mo", 0.0529, 0.9464, 0.0712], ["Se", 0.7188, 0.6125, 0.9958], ["Se", 0.7192, 0.613, 0.1464], ["Mo", 0.0523, 0.4459, 0.0701], ["Se", 0.7191, 0.1125, 0.9945], ["Se", 0.7185, 0.1135, 0.1455], ["Ti", 0.8501, 0.0763, 0.5746], ["O", 0.0648, 0.5655, 0.365], ["O", 0.9524, 0.3353, 0.3149], ["Ti", 0.5409, 0.9712, 0.4653], ["O", 0.5619, 0.3218, 0.4012], ["O", 0.6029, 0.8955, 0.3994], ["O", 0.5749, 0.0765, 0.8306], ["O", 0.7276, 0.3194, 0.5486], ["Ti", 0.5876, 0.302, 0.589], ["Ti", 0.8939, 0.2747, 0.6712], ["N", 0.7613, 0.9127, 0.6122], ["O", 0.1563, 0.4129, 0.718], ["Ti", 0.1494, 0.1876, 0.6032], ["Ti", 0.8191, 0.8206, 0.6659], ["N", 0.209, 0.7354, 0.472], ["O", 0.5894, 0.4748, 0.8604], ["N", 0.7685, 0.774, 0.485], ["Ti", 0.714, 0.601, 0.8167], ["Ti", 0.1543, 0.468, 0.3609], ["O", 0.9778, 0.5408, 0.5305], ["Ti", 0.987, 0.9101, 0.5108], ["Ti", 0.3182, 0.5883, 0.474], ["Ti", 0.7324, 0.6369, 0.4088], ["O", 0.1652, 0.9468, 0.4953], ["O", 0.4497, 0.7721, 0.503], ["N", 0.5012, 0.2823, 0.513], ["O", 0.2502, 0.5977, 0.5673], ["O", 0.7088, 0.3319, 0.2965], ["O", 0.7647, 0.0173, 0.2904], ["N", 0.6154, 0.961, 0.7361], ["O", 0.398, 0.967, 0.4076], ["O", 0.3575, 0.4713, 0.8005], ["Ti", 0.4153, 0.4912, 0.3267], ["O", 0.1593, 0.1415, 0.6838], ["Ti", 0.0645, 0.449, 0.5502], ["N", 0.672, 0.4824, 0.6246], ["O", 0.5526, 0.5485, 0.3975], ["N", 0.9562, 0.8199, 0.2819], ["O", 0.7998, 0.5631, 0.358], ["O", 0.1825, 0.7811, 0.6097], ["N", 0.3945, 0.7498, 0.8043], ["N", 0.3684, 0.2058, 0.7528], ["Ti", 0.2592, 0.5487, 0.7776], ["Ti", 0.8751, 0.4616, 0.3248], ["O", 0.1605, 0.9239, 0.7069], ["N", 0.295, 0.1377, 0.5981], ["O", 0.1797, 0.3562, 0.5822], ["Ti", 0.9121, 0.1617, 0.3262], ["O", 0.5509, 0.685, 0.2914], ["N", 0.6158, 0.4972, 0.7425], ["Ti", 0.4438, 0.3728, 0.8032], ["Ti", 0.1876, 0.8621, 0.4167], ["O", 0.0291, 0.0904, 0.3207], ["Ti", 0.6156, 0.8689, 0.3182], ["O", 0.3866, 0.4822, 0.4883], ["O", 0.5196, 0.1644, 0.647], ["Ti", 0.3178, 0.0931, 0.6844], ["N", 0.8867, 0.9362, 0.7334], ["O", 0.1087, 0.5065, 0.8236], ["Ti", 0.9607, 0.4877, 0.7829], ["O", 0.1015, 0.1293, 0.8003], ["O", 0.428, 0.1302, 0.298], ["O", 0.5881, 0.6411, 0.5757], ["Ti", 0.7419, 0.6434, 0.5434], ["O", 0.7803, 0.8141, 0.3675], ["O", 0.2632, 0.2032, 0.4729], ["N", 0.9682, 0.9995, 0.4387], ["O", 0.2977, 0.9637, 0.8247], ["O", 0.0813, 0.6314, 0.7308], ["O", 0.8549, 0.3905, 0.4264], ["O", 0.373, 0.4312, 0.6546], ["O", 0.0796, 0.2818, 0.3921], ["N", 0.0068, 0.0531, 0.5574], ["Ti", 0.7403, 0.1146, 0.8046], ["O", 0.4003, 0.9746, 0.7115], ["O", 0.7923, 0.02, 0.8493], ["O", 0.2121, 0.8336, 0.3333], ["O", 0.8573, 0.7732, 0.8488], ["O", 0.1672, 0.0107, 0.378], ["N", 0.3322, 0.3212, 0.3725], ["O", 0.3323, 0.589, 0.3907], ["Ti", 0.1718, 0.1747, 0.3991], ["O", 0.8507, 0.5548, 0.7989], ["Ti", 0.0295, 0.5929, 0.452], ["O", 0.4959, 0.8693, 0.6142], ["O", 0.979, 0.1789, 0.6445], ["Ti", 0.0846, 0.7572, 0.6791], ["Ti", 0.0184, 0.124, 0.7323], ["Ti", 0.2506, 0.1006, 0.8201], ["O", 0.0022, 0.7446, 0.4255], ["Ti", 0.8111, 0.8841, 0.8129], ["Ti", 0.4346, 0.3677, 0.4468], ["Ti", 0.7659, 0.508, 0.7012], ["N", 0.1145, 0.4663, 0.4611], ["O", 0.3511, 0.2452, 0.8641], ["Ti", 0.5377, 0.7711, 0.74], ["O", 0.0991, 0.9607, 0.8822], ["Ti", 0.2963, 0.7915, 0.5482], ["O", 0.4124, 0.9813, 0.5264], ["Ti", 0.3299, 0.1043, 0.5232], ["O", 0.8913, 0.6915, 0.689], ["O", 0.5078, 0.4293, 0.2814], ["N", 0.7006, 0.9778, 0.5112], ["Ti", 0.6741, 0.3207, 0.4684], ["O", 0.8367, 0.3905, 0.7136], ["Ti", 0.2472, 0.4887, 0.6485], ["Ti", 0.7813, 0.922, 0.4388], ["O", 0.8278, 0.3052, 0.8312], ["Ti", 0.384, 0.9614, 0.325], ["Ti", 0.9792, 0.923, 0.3512], ["Ti", 0.9388, 0.2878, 0.4445], ["Ti", 0.4259, 0.9406, 0.7921], ["O", 0.8356, 0.1233, 0.4016], ["Ti", 0.5517, 0.5413, 0.6577], ["O", 0.6421, 0.7379, 0.8027], ["O", 0.9296, 0.2582, 0.5244], ["Ti", 0.5437, 0.3049, 0.3172], ["O", 0.2515, 0.4579, 0.296], ["O", 0.4832, 0.8929, 0.2911], ["O", 0.7426, 0.1478, 0.6322], ["O", 0.0212, 0.4297, 0.6316], ["O", 0.7272, 0.5286, 0.479], ["Ti", 0.6061, 0.8212, 0.5644], ["Ti", 0.5592, 0.0163, 0.6639], ["O", 0.6361, 0.1488, 0.4535], ["O", 0.9595, 0.5741, 0.2617], ["O", 0.3628, 0.6432, 0.6998], ["O", 0.893, 0.1966, 0.747], ["N", 0.6398, 0.7171, 0.6884], ["O", 0.8981, 0.7722, 0.5806], ["H", 0.9019, 0.7186, 0.2754], ["H", 0.0273, 0.862, 0.2489], ["H", 0.6156, 0.6703, 0.2694], ["H", 0.0445, 0.6523, 0.274], ["H", 0.4141, 0.7421, 0.8491], ["H", 0.7847, 0.3182, 0.8662], ["H", 0.0525, 0.9987, 0.904], ["H", 0.0261, 0.872, 0.8687]]}, "definitions": "The barrier for holes is the channel's valence edge less the insulator's, and that for electrons is the insulator's conduction edge less the channel's. By our own rule, the glass's valence edge passes over one filled level for every 20 anions, which in oxides usually puts it 0.2 to 0.7 eV under the highest, and with nitrogen can put it further. Its conduction edge passes over up to as many empty levels that are spread over fewer than ten atoms.", "run_times": ["r²SCAN and HSE06 on the channel in our DFT code, 2 runs (3 to 12 atoms): 10 to 58 s each on 16 vCPUs (AMD EPYC).", "melt, quench and vibrations of the glass with PET-MAD, 6 runs (107 atoms): 2,569 to 3,257 s each on 4 vCPUs (AMD EPYC).", "r²SCAN relaxation of the glass in our DFT code, 6 runs (107 atoms): 249 to 757 s each on 16 vCPUs (AMD EPYC).", "levels of the glass in our DFT code, once with HSE06 and twice with dielectric-dependent PBE0, 6 runs (107 atoms): 299 to 1,063 s each on 16 vCPUs (AMD EPYC, Intel Xeon).", "melt and quench of the film with PET-MAD, 16 runs (138 atoms): 1,024 to 2,272 s each on 4 vCPUs (AMD EPYC, Intel Xeon).", "relaxation of the sheet on the film with PET-MAD and D3, 16 runs (174 atoms): 271 to 830 s each on 4 vCPUs (AMD EPYC, Intel Xeon).", "r²SCAN+rVV10 relaxation of the stack in our DFT code, 16 runs (174 atoms): 95 to 164 s each on 16 vCPUs (AMD EPYC, Intel Xeon)."]}